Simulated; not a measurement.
{"formula": "BaPdTeO6", "space_group": "P312", "property": "dielectric response", "method": {"name": "r²SCAN perturbation theory, at 0 K", "program": "dft", "known_error": "In our tests against measurements, in r²SCAN, electronic permittivities under 5, in transition metals' compounds, were typically 10% off (4 crystals), and static ones under 20 were 4% off (85, mostly measured at room temperature)."}, "notes": ["The indices and the reflectance, at normal incidence, hold well below the gap and above the vibrations, and the polarisability is by Clausius and Mossotti's relation. A single permittivity is a mean over directions, and the single index and the reflectance follow from the mean electronic permittivity. The principal indices are listed lowest first, and the birefringence is their spread.", "Tensors have x along a and y in the plane of a and b, and a Born tensor is that of the atom at its site's listed position, with a row for each direction of the field.", "The listed frequencies are harmonic, at Γ and transverse, with each degenerate set given once. Stability away from Γ wasn't calculated.", "The static permittivity is for a cell that keeps its shape, so it leaves out any part from a piezoelectric strain.", "The values leave out spin–orbit coupling.", "The remaining notes are on the crystal's structure and ground state.", "In our tests on compounds of Rh, Ir, Pd, Pt or Au with oxygen or a halogen, the gap in r²SCAN was typically 30 to 50% narrower than HSE06's, which may itself be too wide."], "caution": "Some of these results are doubtful; see the notes after them.", "structure": {"cell": {"a": 5.22, "c": 5.841}, "sites": [["Ba", "1a", 0, 0, 0], ["Pd", "1d", "1/3", "2/3", 0.5], ["Te", "1f", "2/3", "1/3", 0.5], ["O", "6l", 0.3798, 0.0095, 0.6873]], "relaxed_in": "r²SCAN", "starting_structure": "a calculated one from the Alexandria database"}, "values": {"static_permittivity": 10.2, "electronic_permittivity": 4.42, "ionic_permittivity": 5.75, "refractive_index": 2.1, "principal_refractive_indices": [1.808, 2.235, 2.235], "birefringence": 0.427, "reflectance_below_the_gap": 0.126, "electronic_polarisability_Å3_per_formula_unit": 17.5, "static_permittivity_tensor": [[11.4, 0, 0], [0, 11.4, 0], [0, 0, 7.7]], "electronic_permittivity_tensor": [[5.0, 0, 0], [0, 5.0, 0], [0, 0, 3.27]], "born_charges_e": [{"site": "Ba", "mean": 3.04, "tensor": [[2.56, 0, 0], [0, 2.56, 0], [0, 0, 3.98]]}, {"site": "Pd", "mean": 2.58, "tensor": [[3.18, 0, 0], [0, 3.18, 0], [0, 0, 1.37]]}, {"site": "Te", "mean": 4.69, "tensor": [[5.97, 0, 0], [0, 5.97, 0], [0, 0, 2.11]]}, {"site": "O", "mean": -1.72, "tensor": [[-1.36, 0.62, 0.52], [0.02, -2.55, -0.26], [0.5, -0.14, -1.24]]}], "infrared_active_frequencies_cm-1": [92, 120, 201, 215, 244, 313, 323, 491, 549, 560, 571, 615, 662], "permittivity_that_each_adds": [1.87, 1.21, 0.0, 0.17, 0.06, 0.55, 0.0, 1.5, 0.0, 0.0, 0.13, 0.21, 0.06], "other_optical_frequencies_cm-1": [309, 584, 669], "highest_polar_longitudinal_frequency_cm-1": 678}, "ground_state": {"method": "r²SCAN", "program": "dft", "energy_above_hull_meV_per_atom": 0, "magnetic_order": "none"}, "notes_on_the_results": {"notes": ["The k-mesh may be coarse for the vibrations. It wasn't refined further, since a small error in their forces would change the static permittivity by under 4%.", "Of the 5.75 that the ions add to the mean permittivity, 1.87 comes from the vibration at 92 cm⁻¹ (kinetic energy 70% Ba and 11% Te), 1.50 from that at 491 cm⁻¹ (82% O and 16% Pd) and 1.21 from that at 120 cm⁻¹ (62% Ba, 23% O and 12% Pd). The polar vibrations' mean frequency, weighted by what each adds and taken over inverse squares, is 134 cm⁻¹.", "The lowest optical vibration's kinetic energy is 70% Ba and 11% Te, and the highest one's 100% O."]}, "run_times": {"this_property": ["r²SCAN DFPT Γ-point phonons, permittivity and Born charges with their ground state (9 atoms, 5×5×5 k-mesh, further k-points of its own for the field's response): 25 s on 16 vCPUs (AMD EPYC)."]}}